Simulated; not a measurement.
{"formula": "V3W3B8", "space_group": "Pmm2", "property": "orbital make-up of the electronic states", "method": {"name": "r²SCAN, with Löwdin's projections of the states", "program": "our DFT code", "known_error": "In our tests on 61 crystals, our DFT code and VASP agreed within 0.05 eV on a centre and 1 point on a share nine times in ten, but another choice of orbitals often changes a share by 10 to 60% of itself, and typically moves a centre by 0.1 eV, or by 0.3 for an early metal's d and 0.7 for a metal's p."}, "notes": ["Our DFT code projects the states on free atoms' orbitals, made orthogonal by Löwdin's method, and our own script averages over energy, so counts and shares are approximate.", "A shell's centre is the mean energy of the middle 80% of its filled states, over all its element's atoms, and its marks are the means around their 10% and 90% points. Its count includes its share of the bonds, so a formally empty shell has one too.", "Energies are from the Fermi level, and states are counted down to −17 eV. A shell may have gaps between its marks, so its centre is a mean and needn't be a level. Weight in a distant band can pull a mark far out, and the centre too.", "Densities of states are of both spins, and are converged to about 5%, except beside narrow peaks and in dips. Those at the Fermi level are averaged over about 0.1 eV, so beside a steep edge they take in its tail.", "The rest of the states lies in shells that aren't named, such as most elements' outer s, or in no orbital, as between the atoms. Most metals' empty p shells aren't projected on, so their neighbours' counts and shares take in part of that weight.", "These states are calculated without spin–orbit coupling, which would split W 5d."], "caution": "The crystal's structure or ground state is in some doubt; see the notes after the results.", "values": {"filled_shells": {"V 3d": {"electrons_per_atom": 3.9, "centre_eV": -3.08, "lower_mark_eV": -7.3, "upper_mark_eV": -0.4}, "W 5d": {"electrons_per_atom": 4.9, "centre_eV": -4.34, "lower_mark_eV": -8.6, "upper_mark_eV": -1.1}, "B 2p": {"electrons_per_atom": 2.6, "centre_eV": -6.06, "lower_mark_eV": -10.7, "upper_mark_eV": -3.1}}, "states_at_the_fermi_level_per_eV_per_atom": 0.32, "mean_states_per_eV_per_atom_in_ranges_from_the_fermi_level": {"−1.5 to 0 eV": 0.27, "−0.3 to 0 eV": 0.35, "0 to 0.3 eV": 0.38, "0 to 1.5 eV": 0.56}, "shares_at_the_fermi_level_percent": {"V 3d": 55, "W 5d": 30, "B 2p": 12, "the rest": 2}, "states_at_the_fermi_level_per_eV_per_atom_of_its_element": {"V 3d": 0.83, "W 5d": 0.46, "B 2p": 0.067}}, "structure": {"cell": {"a": 3.032, "b": 3.098, "c": 13.535}, "sites": [["V", "1a", 0, 0, 0], ["V", "1b", 0, 0.5, 0.3127], ["V", "1c", 0.5, 0, 0.8184], ["W", "1a", 0, 0, 0.6319], ["W", "1d", 0.5, 0.5, 0.1245], ["W", "1d", 0.5, 0.5, 0.5002], ["B", "1a", 0, 0, 0.1787], ["B", "1a", 0, 0, 0.445], ["B", "1b", 0, 0.5, 0.7564], ["B", "1b", 0, 0.5, 0.8831], ["B", "1c", 0.5, 0, 0.2491], ["B", "1c", 0.5, 0, 0.3756], ["B", "1d", 0.5, 0.5, 0.687], ["B", "1d", 0.5, 0.5, 0.951]], "relaxed_in": "r²SCAN", "starting_structure": "a calculated one, made by putting other elements into a structure from the Materials Project or the Crystallography Open Database and relaxing it with the learned potential PET-OMat"}, "ground_state": {"method": "r²SCAN", "program": "our DFT code", "energy_above_hull_meV_per_atom": 22, "magnetic_order": "antiferromagnetic", "kind_of_order_is_decided_in_this_method": false}, "notes_on_the_results": {"notes": ["Within 1.5 eV of the Fermi level the density of states, per eV and atom and averaged over about 0.1 eV, is highest (0.79) at +1.15 eV. Within 1.5 eV of the Fermi level it is lowest (0.13) at −1.40 eV.", "The remaining notes are on the crystal's structure and ground state.", "The magnetic order is undecided, since the lowest states are too close to rank with confidence. Only some starts reach its moments, and DFT often gives such a metal moments that the real one lacks, so this one's may not be real."]}, "run_times": {"this_property": ["Our DFT code, r²SCAN single point with density of states (28 atoms, 192 k-points, 1,125-point k-mesh for the density of states, spin-polarised): 2.5 min on 16 vCPUs (AMD EPYC)."]}}